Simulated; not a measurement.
{"material": "amorphous Hf₀.₉Al₀.₁O₁.₉₅ on Si", "family": "amorphous insulators on silicon, germanium and other cubic channels", "design": {"channel": "Si", "host": "Hf", "guest": "Al", "share": 0.1, "nitrogen": 0}, "what": "one periodic stack of amorphous Hf₀.₉Al₀.₁O₁.₉₅ and Si(001), with two interfaces", "formula": "Al4Hf34O90Si88", "method": "A stack is periodic, with two abrupt interfaces on Si(001), and has no native oxide, interlayer, hydrogen or fixed charge. The insulator has just enough extra anions to take the electrons of the faces' cut bonds. The insulator was melted and quenched between the faces by the learned potential PET-MAD, with every mass set to 25 u, under restraints that keep the channel whole, its back bonds free of anions, the anions apart and the film unpolarised. Then r²SCAN relaxed it for up to about eight steps at one k-point, with the channel's inner planes held, and lined up the two sides by the potentials at their atoms. The insulator's edges are medians over 6 cells of the glass alone, which PET-MAD quenched and r²SCAN relaxed. They are from PBE0 with 1/ε∞ of exact exchange, in one snapshot of PET-MAD's zero-point and 300 K vibrations. The channel's edges are HSE06's at r²SCAN's lattice, with the valence edge raised as spin–orbit coupling raises r²SCAN's. The code is our DFT code, but for the channel's lattice and spin–orbit shift and the glass's ε∞, which are VASP's.", "check_against_measurements": {"summary": "This method failed its check, against internal photoemission from one group on 12 channels and photoemission from seven groups on silicon. Between channels, a change in the insulator's conduction edge over the channel's valence edge was 0.68 eV off (root mean square), where 0.5 was allowed and predicting no change gives 0.70. A change of insulator was 0.69 eV off for electrons, against 0.64, and 0.87 for holes, against 0.92. Without silica, both were about twice as far off as predicting no change. Against internal photoemission, the conduction edges of insulators other than silica lay 0.5 eV too low on silicon, on average, and 0.5 eV too high on germanium. Barriers for holes were 0.7 eV too high on average, and Al₂O₃'s and HfO₂'s on silicon 0.9 to 2.3 eV too high. Nine of the alloy channels weren't compared, SiGe among them. The channel's gap, which the barrier for electrons subtracts, is unchecked, as are the density, the permittivity and the bonds.", "properties": {}}, "caveats": ["The potential feels no long-range field, and it sets where the ions near the interface end up, and so the interface's dipole. Melting eight pairs again in r²SCAN moved their mean barriers by up to 0.7 eV, and the standard errors leave that out.", "A stack has a gap if r²SCAN gives it over 0.3 eV at its one k-point. The others are averaged in, and the mean is unsound if they are the majority.", "By our own rule, a cell is partly crystallised if its cations' strongest Bragg peak is over half a perfect crystal's. Glassy ones have 0.15 to 0.4 of it, and some lie between.", "The hybrid's gaps of these glasses can miss those of real films by about 2 eV either way. Silica's is 9.9 eV against a measured 8.9 (Afanas'ev and Stesmans, 2000)."], "against_photoemission": "This very pair wasn't compared. In the check's HfO₂ on Si, the insulator's conduction edge over the channel's valence edge is 0.65 eV below the median of 3 series of measurements (whose values span 0.1 eV), and the barrier for holes is 1.12 eV above the median of 6 series of measurements (whose values span 0.6 eV). In the check's Hf₀.₉Si₀.₁O₂ on Si, the insulator's conduction edge over the channel's valence edge is 0.25 eV below one group's measured value, and the barrier for holes is 0.63 eV above one group's measured value. This design may miss by another amount.", "this_stack": {"electron_barrier_ev": 1.083, "hole_barrier_ev": 3.869, "r2scan_gap_at_one_k_point_ev": 1.28}, "mean_of_all_stacks": {"electron_barrier_ev": 1.176, "hole_barrier_ev": 3.774, "percent_with_a_gap": 100.0}, "partly_crystallised": false, "strongest_bragg_peak_of_the_cations": 0.442, "mean_atom_of_the_channel_faces": {"bonds_to_insulator_anions": 2.0, "bonds_to_insulator_cations": 0.0, "bonds_along_the_face": 0.0, "share_with_under_four_bonds": 0.0}, "largest_force_left_ev_angstrom": 0.134, "quench_ps": 13.8, "structure_from_learned_potential": {"lattice_angstrom": [[10.88, 0.0, 0.0], [0.0, 10.88, 0.0], [0.0, 0.0, 29.802]], "sites_fractional": [["Si", 0.0278, 0.0255, 0.4639], ["Si", 0.2441, 0.2274, 0.4552], ["Si", 0.0321, 0.5097, 0.4586], ["Si", 0.2342, 0.7264, 0.4593], ["Si", 0.5304, 0.0198, 0.4519], ["Si", 0.7265, 0.2318, 0.4494], ["Si", 0.5084, 0.5267, 0.4581], ["Si", 0.7354, 0.7152, 0.4566], ["Si", 0.1357, 0.3729, 0.4111], ["Si", 0.3807, 0.1204, 0.4086], ["Si", 0.1242, 0.875, 0.4166], ["Si", 0.3746, 0.6305, 0.4096], ["Si", 0.6132, 0.3783, 0.4109], ["Si", 0.8816, 0.122, 0.4128], ["Si", 0.6371, 0.87, 0.4114], ["Si", 0.8814, 0.6129, 0.4127], ["Si", 0.0021, 0.2516, 0.3663], ["Si", 0.2482, 0.9949, 0.3665], ["Si", 0.9997, 0.7503, 0.3679], ["Si", 0.2532, 0.5011, 0.3647], ["Si", 0.4975, 0.2513, 0.3639], ["Si", 0.7562, 0.9996, 0.3656], ["Si", 0.5026, 0.7542, 0.3653], ["Si", 0.7492, 0.4971, 0.366], ["Si", 0.125, 0.125, 0.3194], ["Si", 0.375, 0.375, 0.3194], ["Si", 0.125, 0.625, 0.3194], ["Si", 0.375, 0.875, 0.3194], ["Si", 0.625, 0.125, 0.3194], ["Si", 0.875, 0.375, 0.3194], ["Si", 0.625, 0.625, 0.3194], ["Si", 0.875, 0.875, 0.3194], ["Si", 0.0, 0.0, 0.2738], ["Si", 0.25, 0.25, 0.2738], ["Si", 0.0, 0.5, 0.2738], ["Si", 0.25, 0.75, 0.2738], ["Si", 0.5, 0.0, 0.2738], ["Si", 0.75, 0.25, 0.2738], ["Si", 0.5, 0.5, 0.2738], ["Si", 0.75, 0.75, 0.2738], ["Si", 0.125, 0.375, 0.2282], ["Si", 0.375, 0.125, 0.2282], ["Si", 0.125, 0.875, 0.2282], ["Si", 0.375, 0.625, 0.2282], ["Si", 0.625, 0.375, 0.2282], ["Si", 0.875, 0.125, 0.2282], ["Si", 0.625, 0.875, 0.2282], ["Si", 0.875, 0.625, 0.2282], ["Si", 0.0, 0.25, 0.1825], ["Si", 0.25, 0.0, 0.1825], ["Si", 0.0, 0.75, 0.1825], ["Si", 0.25, 0.5, 0.1825], ["Si", 0.5, 0.25, 0.1825], ["Si", 0.75, 0.0, 0.1825], ["Si", 0.5, 0.75, 0.1825], ["Si", 0.75, 0.5, 0.1825], ["Si", 0.125, 0.125, 0.1369], ["Si", 0.375, 0.375, 0.1369], ["Si", 0.125, 0.625, 0.1369], ["Si", 0.375, 0.875, 0.1369], ["Si", 0.625, 0.125, 0.1369], ["Si", 0.875, 0.375, 0.1369], ["Si", 0.625, 0.625, 0.1369], ["Si", 0.875, 0.875, 0.1369], ["Si", 0.9987, 0.0005, 0.0895], ["Si", 0.2488, 0.2508, 0.0897], ["Si", 0.9983, 0.5014, 0.0897], ["Si", 0.2443, 0.7547, 0.092], ["Si", 0.5018, 0.999, 0.0928], ["Si", 0.7425, 0.2568, 0.0908], ["Si", 0.4996, 0.4999, 0.0894], ["Si", 0.7519, 0.7483, 0.089], ["Si", 0.1254, 0.3788, 0.0434], ["Si", 0.3758, 0.1182, 0.047], ["Si", 0.12, 0.8715, 0.0421], ["Si", 0.3699, 0.63, 0.0483], ["Si", 0.6212, 0.3788, 0.0393], ["Si", 0.8661, 0.1284, 0.0476], ["Si", 0.6261, 0.8784, 0.0461], ["Si", 0.8735, 0.6229, 0.0401], ["Si", 0.9763, 0.2653, 0.0033], ["Si", 0.2791, 0.9668, 0.0011], ["Si", 0.0148, 0.7302, 0.9933], ["Si", 0.2295, 0.5328, 0.0], ["Si", 0.51, 0.2259, 0.9988], ["Si", 0.7241, 0.0269, 1.0], ["Si", 0.4867, 0.7628, 0.0037], ["Si", 0.7754, 0.4745, 0.9913], ["Hf", 0.7208, 0.2432, 0.5541], ["O", 0.4952, 0.7296, 0.5632], ["O", 0.7431, 0.7701, 0.7645], ["O", 0.4577, 0.8328, 0.8037], ["O", 0.8057, 0.0939, 0.5656], ["O", 0.2646, 0.5186, 0.8588], ["O", 0.4769, 0.7346, 0.8753], ["O", 0.0619, 0.8949, 0.7623], ["O", 0.7174, 0.7825, 0.8768], ["O", 0.9445, 0.6275, 0.7647], ["O", 0.7111, 0.3212, 0.8407], ["O", 0.133, 0.1315, 0.4657], ["Hf", 0.8057, 0.159, 0.8312], ["O", 0.3106, 0.4913, 0.9573], ["O", 0.969, 0.6015, 0.5872], ["Hf", 0.8828, 0.4582, 0.7395], ["Hf", 0.7513, 0.4448, 0.6425], ["Al", 0.5711, 0.0953, 0.7475], ["O", 0.5997, 0.968, 0.5877], ["Hf", 0.5676, 0.9113, 0.852], ["O", 0.2974, 0.7518, 0.5086], ["O", 0.9438, 0.582, 0.8576], ["O", 0.1692, 0.562, 0.7783], ["O", 0.6937, 0.5961, 0.6004], ["O", 0.7132, 0.4517, 0.7621], ["Al", 0.5495, 0.6708, 0.6163], ["O", 0.6223, 0.7648, 0.6583], ["Hf", 0.0431, 0.2517, 0.6675], ["O", 0.4328, 0.1027, 0.6472], ["O", 0.4456, 0.5699, 0.7898], ["O", 0.6247, 0.6186, 0.4685], ["O", 0.9383, 0.8361, 0.8398], ["Hf", 0.0991, 0.9503, 0.8303], ["Hf", 0.042, 0.4033, 0.5693], ["O", 0.7175, 0.5638, 0.8465], ["O", 0.9281, 0.1115, 0.6472], ["Hf", 0.3547, 0.18, 0.8059], ["O", 0.2131, 0.6694, 0.5979], ["O", 0.8436, 0.3182, 0.6863], ["O", 0.5391, 0.2473, 0.5612], ["Hf", 0.1056, 0.7177, 0.7377], ["O", 0.8807, 0.3691, 0.9816], ["O", 0.4735, 0.9606, 0.4966], ["O", 0.5614, 0.6901, 0.9643], ["Hf", 0.5746, 0.9626, 0.6542], ["O", 0.9972, 0.1451, 0.8186], ["O", 0.2228, 0.2696, 0.9114], ["Hf", 0.4524, 0.9115, 0.559], ["O", 0.8288, 0.3648, 0.5882], ["O", 0.24, 0.0313, 0.9545], ["O", 0.2039, 0.8073, 0.842], ["Hf", 0.3495, 0.1153, 0.911], ["O", 0.6191, 0.1278, 0.9856], ["Al", 0.048, 0.2562, 0.7751], ["O", 0.7732, 0.2978, 0.4954], ["O", 0.116, 0.9242, 0.6115], ["Hf", 0.3615, 0.2372, 0.5643], ["O", 0.1309, 0.6197, 0.471], ["Hf", 0.3436, 0.611, 0.5506], ["Hf", 0.2732, 0.9996, 0.6389], ["Hf", 0.3447, 0.6954, 0.8283], ["O", 0.5183, 0.9496, 0.7212], ["O", 0.5934, 0.3785, 0.6546], ["O", 0.3826, 0.8622, 0.9863], ["O", 0.3031, 0.2671, 0.5028], ["Hf", 0.609, 0.6336, 0.9038], ["O", 0.2857, 0.7452, 0.7583], ["Hf", 0.8248, 0.6972, 0.5674], ["O", 0.1565, 0.634, 0.6792], ["O", 0.1792, 0.1308, 0.6786], ["O", 0.4149, 0.2429, 0.8647], ["O", 0.4787, 0.9925, 0.8975], ["Hf", 0.5924, 0.448, 0.8125], ["O", 0.0551, 0.2184, 0.5823], ["Hf", 0.7833, 0.7633, 0.7007], ["O", 0.01, 0.0067, 0.89], ["Hf", 0.3565, 0.3984, 0.9039], ["O", 0.8126, 0.5719, 0.6867], ["O", 0.517, 0.4825, 0.8812], ["O", 0.9511, 0.3801, 0.8006], ["O", 0.225, 0.4536, 0.5665], ["O", 0.4359, 0.5075, 0.5055], ["O", 0.3408, 0.4271, 0.6996], ["Hf", 0.3641, 0.9084, 0.7528], ["O", 0.5045, 0.0571, 0.8026], ["Al", 0.1259, 0.0205, 0.7267], ["O", 0.9975, 0.1336, 0.7318], ["O", 0.2289, 0.9098, 0.6985], ["Hf", 0.0633, 0.7451, 0.6262], ["O", 0.0268, 0.1849, 0.9622], ["O", 0.9974, 0.4464, 0.5064], ["O", 0.3223, 0.0562, 0.5712], ["Hf", 0.0574, 0.1926, 0.8983], ["O", 0.4232, 0.5666, 0.6166], ["O", 0.0483, 0.358, 0.725], ["Hf", 0.3169, 0.4527, 0.7644], ["O", 0.7355, 0.0087, 0.8554], ["O", 0.2042, 0.3058, 0.7925], ["Hf", 0.8399, 0.4191, 0.8813], ["Hf", 0.8123, 0.1175, 0.7009], ["O", 0.8659, 0.2321, 0.8903], ["O", 0.7791, 0.9738, 0.9537], ["Hf", 0.2558, 0.5026, 0.64], ["Hf", 0.9721, 0.0397, 0.5808], ["O", 0.6301, 0.1254, 0.4684], ["O", 0.63, 0.1425, 0.6874], ["O", 0.7977, 0.746, 0.5052], ["O", 0.9018, 0.8369, 0.596], ["O", 0.3338, 0.3177, 0.6251], ["O", 0.2392, 0.0432, 0.7725], ["O", 0.7325, 0.1283, 0.7655], ["O", 0.4076, 0.8755, 0.6296], ["O", 0.7486, 0.5067, 0.9359], ["O", 0.1223, 0.6281, 0.9816], ["O", 0.2313, 0.0811, 0.8567], ["Hf", 0.8331, 0.7015, 0.8182], ["Hf", 0.4569, 0.2689, 0.6753], ["O", 0.9687, 0.7749, 0.6868], ["O", 0.9995, 0.9943, 0.516], ["O", 0.0837, 0.414, 0.6373], ["O", 0.0293, 0.3818, 0.8856], ["O", 0.9535, 0.7803, 0.9468], ["Hf", 0.8681, 0.8944, 0.9046], ["Hf", 0.0867, 0.4908, 0.8361], ["O", 0.4487, 0.3439, 0.7916], ["O", 0.4408, 0.2577, 0.9512], ["O", 0.4328, 0.1846, 0.7359], ["O", 0.7595, 0.9454, 0.6845]]}, "structure_after_r2scan": {"lattice_angstrom": [[10.88, 0.0, 0.0], [0.0, 10.88, 0.0], [0.0, 0.0, 29.802]], "sites_fractional": [["Si", 0.0261, 0.0279, 0.4636], ["Si", 0.2424, 0.2276, 0.4539], ["Si", 0.0332, 0.5113, 0.4582], ["Si", 0.2331, 0.7283, 0.4592], ["Si", 0.5308, 0.0224, 0.4523], ["Si", 0.7258, 0.2336, 0.4499], ["Si", 0.508, 0.5285, 0.4578], ["Si", 0.7346, 0.7157, 0.456], ["Si", 0.1351, 0.3739, 0.4109], ["Si", 0.3808, 0.1209, 0.4088], ["Si", 0.1227, 0.8765, 0.4172], ["Si", 0.374, 0.6323, 0.41], ["Si", 0.6124, 0.3788, 0.4113], ["Si", 0.8803, 0.1238, 0.4133], ["Si", 0.6367, 0.8717, 0.4122], ["Si", 0.8811, 0.6138, 0.4129], ["Si", 0.0017, 0.2517, 0.3661], ["Si", 0.2481, 0.9952, 0.3664], ["Si", 0.0002, 0.7504, 0.3677], ["Si", 0.2534, 0.5019, 0.3646], ["Si", 0.4976, 0.2514, 0.3637], ["Si", 0.7559, 0.0001, 0.3657], ["Si", 0.503, 0.7549, 0.3654], ["Si", 0.7491, 0.4972, 0.3659], ["Si", 0.125, 0.125, 0.3194], ["Si", 0.375, 0.375, 0.3194], ["Si", 0.125, 0.625, 0.3194], ["Si", 0.375, 0.875, 0.3194], ["Si", 0.625, 0.125, 0.3194], ["Si", 0.875, 0.375, 0.3194], ["Si", 0.625, 0.625, 0.3194], ["Si", 0.875, 0.875, 0.3194], ["Si", 0.0, 0.0, 0.2738], ["Si", 0.25, 0.25, 0.2738], ["Si", 0.0, 0.5, 0.2738], ["Si", 0.25, 0.75, 0.2738], ["Si", 0.5, 0.0, 0.2738], ["Si", 0.75, 0.25, 0.2738], ["Si", 0.5, 0.5, 0.2738], ["Si", 0.75, 0.75, 0.2738], ["Si", 0.125, 0.375, 0.2282], ["Si", 0.375, 0.125, 0.2282], ["Si", 0.125, 0.875, 0.2282], ["Si", 0.375, 0.625, 0.2282], ["Si", 0.625, 0.375, 0.2282], ["Si", 0.875, 0.125, 0.2282], ["Si", 0.625, 0.875, 0.2282], ["Si", 0.875, 0.625, 0.2282], ["Si", 0.0, 0.25, 0.1825], ["Si", 0.25, 0.0, 0.1825], ["Si", 0.0, 0.75, 0.1825], ["Si", 0.25, 0.5, 0.1825], ["Si", 0.5, 0.25, 0.1825], ["Si", 0.75, 0.0, 0.1825], ["Si", 0.5, 0.75, 0.1825], ["Si", 0.75, 0.5, 0.1825], ["Si", 0.125, 0.125, 0.1369], ["Si", 0.375, 0.375, 0.1369], ["Si", 0.125, 0.625, 0.1369], ["Si", 0.375, 0.875, 0.1369], ["Si", 0.625, 0.125, 0.1369], ["Si", 0.875, 0.375, 0.1369], ["Si", 0.625, 0.625, 0.1369], ["Si", 0.875, 0.875, 0.1369], ["Si", 0.9988, 0.0001, 0.0899], ["Si", 0.2493, 0.2504, 0.0901], ["Si", 0.9989, 0.5004, 0.0897], ["Si", 0.2447, 0.7544, 0.0923], ["Si", 0.502, 0.9989, 0.0929], ["Si", 0.7433, 0.2558, 0.0908], ["Si", 0.5002, 0.4995, 0.0899], ["Si", 0.7522, 0.7479, 0.0894], ["Si", 0.1266, 0.3775, 0.0432], ["Si", 0.3751, 0.1182, 0.0471], ["Si", 0.1201, 0.8719, 0.0426], ["Si", 0.3708, 0.6293, 0.0491], ["Si", 0.6208, 0.3782, 0.0393], ["Si", 0.8667, 0.1266, 0.0475], ["Si", 0.6267, 0.8775, 0.0463], ["Si", 0.8733, 0.6226, 0.0402], ["Si", 0.9765, 0.2647, 0.004], ["Si", 0.2792, 0.9663, 0.0021], ["Si", 0.0168, 0.7285, 0.9947], ["Si", 0.2309, 0.5327, 0.0014], ["Si", 0.5112, 0.2238, 0.9997], ["Si", 0.724, 0.0255, 0.0006], ["Si", 0.4857, 0.763, 0.0049], ["Si", 0.7763, 0.4731, 0.9923], ["Hf", 0.7126, 0.2411, 0.5532], ["O", 0.4884, 0.7332, 0.5641], ["O", 0.7451, 0.767, 0.7637], ["O", 0.4595, 0.8313, 0.8035], ["O", 0.8013, 0.0949, 0.5668], ["O", 0.2621, 0.5196, 0.8597], ["O", 0.4762, 0.735, 0.8756], ["O", 0.0577, 0.8972, 0.7619], ["O", 0.7172, 0.7822, 0.8776], ["O", 0.947, 0.6256, 0.7649], ["O", 0.7064, 0.3215, 0.8413], ["O", 0.132, 0.1333, 0.4673], ["Hf", 0.8025, 0.1597, 0.8314], ["O", 0.3138, 0.4922, 0.9587], ["O", 0.9627, 0.5981, 0.5872], ["Hf", 0.8796, 0.4607, 0.7386], ["Hf", 0.7466, 0.4463, 0.6416], ["Al", 0.564, 0.0988, 0.7474], ["O", 0.5901, 0.9711, 0.5881], ["Hf", 0.5657, 0.9096, 0.8525], ["O", 0.2951, 0.7558, 0.5092], ["O", 0.9431, 0.5791, 0.8565], ["O", 0.1721, 0.5679, 0.7796], ["O", 0.6893, 0.5993, 0.6007], ["O", 0.7123, 0.4553, 0.7632], ["Al", 0.5442, 0.6723, 0.6161], ["O", 0.6147, 0.7659, 0.6587], ["Hf", 0.0357, 0.2536, 0.6663], ["O", 0.4269, 0.1026, 0.6497], ["O", 0.4442, 0.572, 0.79], ["O", 0.6239, 0.6201, 0.4696], ["O", 0.9385, 0.8343, 0.8401], ["Hf", 0.0947, 0.9539, 0.8302], ["Hf", 0.0383, 0.4048, 0.5691], ["O", 0.716, 0.5648, 0.8469], ["O", 0.9227, 0.1088, 0.6477], ["Hf", 0.3488, 0.1846, 0.8074], ["O", 0.2057, 0.6635, 0.5969], ["O", 0.8404, 0.3196, 0.6856], ["O", 0.5309, 0.2529, 0.5633], ["Hf", 0.1052, 0.721, 0.7376], ["O", 0.8815, 0.3683, 0.9819], ["O", 0.4703, 0.9648, 0.497], ["O", 0.5596, 0.6902, 0.9649], ["Hf", 0.5674, 0.9636, 0.6544], ["O", 0.993, 0.144, 0.8179], ["O", 0.2217, 0.2728, 0.9135], ["Hf", 0.4428, 0.9158, 0.5585], ["O", 0.8204, 0.362, 0.588], ["O", 0.2389, 0.0306, 0.9553], ["O", 0.2071, 0.8165, 0.841], ["Hf", 0.3485, 0.117, 0.9129], ["O", 0.6194, 0.126, 0.9856], ["Al", 0.0427, 0.2574, 0.7746], ["O", 0.7727, 0.2997, 0.4962], ["O", 0.1125, 0.9223, 0.6118], ["Hf", 0.3529, 0.2475, 0.5637], ["O", 0.1328, 0.6195, 0.4727], ["Hf", 0.3411, 0.6123, 0.5498], ["Hf", 0.2679, 0.0036, 0.6392], ["Hf", 0.3435, 0.6976, 0.8283], ["O", 0.5123, 0.9532, 0.7216], ["O", 0.5899, 0.3826, 0.656], ["O", 0.3824, 0.8622, 0.9868], ["O", 0.303, 0.2698, 0.5012], ["Hf", 0.6081, 0.6345, 0.9048], ["O", 0.2844, 0.7501, 0.759], ["Hf", 0.8209, 0.6966, 0.5666], ["O", 0.1562, 0.6387, 0.6793], ["O", 0.1716, 0.133, 0.6793], ["O", 0.4117, 0.2436, 0.8657], ["O", 0.4752, 0.9934, 0.8967], ["Hf", 0.5903, 0.4499, 0.8134], ["O", 0.0506, 0.2194, 0.5851], ["Hf", 0.7791, 0.7641, 0.6996], ["O", 0.0064, 0.0071, 0.8903], ["Hf", 0.3553, 0.4004, 0.905], ["O", 0.8087, 0.5731, 0.6863], ["O", 0.5164, 0.4834, 0.8819], ["O", 0.9445, 0.378, 0.8], ["O", 0.2256, 0.4457, 0.5667], ["O", 0.4347, 0.5092, 0.5055], ["O", 0.3404, 0.4333, 0.7], ["Hf", 0.3607, 0.9149, 0.755], ["O", 0.4913, 0.057, 0.8016], ["Al", 0.121, 0.0241, 0.7269], ["O", 0.9903, 0.1361, 0.732], ["O", 0.2281, 0.9158, 0.7], ["Hf", 0.0594, 0.7437, 0.6257], ["O", 0.0258, 0.1846, 0.9624], ["O", 0.9982, 0.4472, 0.5063], ["O", 0.3171, 0.0648, 0.5725], ["Hf", 0.0584, 0.1926, 0.899], ["O", 0.4191, 0.567, 0.6163], ["O", 0.046, 0.3595, 0.7247], ["Hf", 0.3161, 0.4561, 0.7645], ["O", 0.7313, 0.0095, 0.8547], ["O", 0.1968, 0.312, 0.7939], ["Hf", 0.8381, 0.4189, 0.8811], ["Hf", 0.8059, 0.1189, 0.7008], ["O", 0.8649, 0.2328, 0.8899], ["O", 0.7789, 0.9716, 0.9541], ["Hf", 0.2532, 0.5029, 0.6402], ["Hf", 0.9671, 0.0395, 0.5807], ["O", 0.6293, 0.1284, 0.4709], ["O", 0.625, 0.1454, 0.687], ["O", 0.7971, 0.7475, 0.505], ["O", 0.8972, 0.8352, 0.5961], ["O", 0.3259, 0.3168, 0.6272], ["O", 0.231, 0.0487, 0.774], ["O", 0.7239, 0.1304, 0.7658], ["O", 0.3991, 0.8774, 0.63], ["O", 0.7484, 0.5063, 0.9366], ["O", 0.1243, 0.6272, 0.9821], ["O", 0.2237, 0.0879, 0.8587], ["Hf", 0.8332, 0.7006, 0.8182], ["Hf", 0.4532, 0.2713, 0.6753], ["O", 0.9652, 0.7748, 0.6865], ["O", 0.9957, 0.9973, 0.5161], ["O", 0.0792, 0.418, 0.6374], ["O", 0.0279, 0.3808, 0.8853], ["O", 0.9559, 0.7792, 0.9478], ["Hf", 0.8691, 0.891, 0.9059], ["Hf", 0.0866, 0.4864, 0.8353], ["O", 0.4442, 0.3469, 0.7933], ["O", 0.4415, 0.2562, 0.9519], ["O", 0.4278, 0.1912, 0.7364], ["O", 0.7535, 0.9464, 0.685]]}, "definitions": "The barrier for holes is the channel's valence edge less the insulator's, and that for electrons is the insulator's conduction edge less the channel's. By our own rule, the glass's valence edge passes over one filled level for every 20 anions, which in oxides usually puts it 0.2 to 0.7 eV under the highest, and with nitrogen can put it further. Its conduction edge passes over up to as many empty levels that are spread over fewer than ten atoms.", "run_times": ["r²SCAN and HSE06 on the channel's crystal in our DFT code (8 atoms): 26 s on 16 vCPUs (Intel Xeon).", "melt, quench and vibrations of the glass with PET-MAD, 6 runs (103 atoms): 2,058 to 2,235 s each on 4 vCPUs (AMD EPYC).", "r²SCAN relaxation of the glass in our DFT code, 6 runs (103 atoms): 117 to 565 s each on 16 vCPUs (AMD EPYC, Intel Xeon).", "levels of the glass in our DFT code, once with HSE06 and twice with dielectric-dependent PBE0, 6 runs (103 atoms): 446 to 1,844 s each on 16 vCPUs (AMD EPYC, Intel Xeon).", "melt and quench of the insulator on the channel with PET-MAD, 10 runs (216 atoms): 785 to 1,199 s each on 16 vCPUs (AMD EPYC, Intel Xeon).", "r²SCAN relaxation of the stack in our DFT code, 10 runs (216 atoms): 155 to 498 s each on 16 vCPUs (AMD EPYC, Intel Xeon)."]}